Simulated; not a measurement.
{"formula": "BaMg4Si3", "space_group": "P4/mmm", "property": "plasma frequency and Fermi velocity", "method": {"name": "r²SCAN", "program": "The DFT code and BoltzTraP2 26.3.1", "known_error": "In our tests on 28 metals, its plasma frequencies missed the measured ones by 13% in the median and were mostly too high, most of all in the magnets Fe and FeSn, at 1.7 and 2.6 times the measured."}, "notes": ["BoltzTraP2 interpolated the bands from 126 irreducible k-points. The sums over the Fermi surface are at 300 K, without spin–orbit coupling. The plasma frequency is Drude's, unscreened. All electrons are taken to have one mean free path λ, which isn't calculated. Correlations that make electrons heavier are left out."], "caution": "Some of these results are doubtful; see the notes after them.", "values": {"plasma_frequency_eV": 1.28, "rms_fermi_velocity_1e5_m_per_s": 3.77, "resistivity_times_mean_free_path_1e-16_ohm_m2": 120, "lowest_plasma_frequency_eV": 1.03, "highest_plasma_frequency_eV": 1.39, "resistivity_times_mean_free_path_along_best_axis_1e-16_ohm_m2": 111, "resistivity_times_mean_free_path_along_worst_axis_1e-16_ohm_m2": 144}, "structure": {"cell": {"a": 4.61, "c": 8.593}, "sites": [["Ba", "1a", 0, 0, 0], ["Mg", "4i", 0, 0.5, 0.3176], ["Si", "1b", 0, 0, 0.5], ["Si", "2h", 0.5, 0.5, 0.1427]], "relaxed_in": "r²SCAN", "starting_structure": "a measured one from the Crystallography Open Database"}, "ground_state": {"method": "r²SCAN", "program": "dft", "energy_above_hull_meV_per_atom": 0, "magnetic_order": "none"}, "notes_on_the_results": {"notes": ["The plasma frequency is 1.39 eV in the ab plane and 1.03 along c, with a root mean square of 1.28.", "The resistivity times λ is 111 × 10⁻¹⁶ Ω m² in the ab plane and 144 along c, with a harmonic mean of 120.", "In this method it has few carriers, whose number rests on a slight overlap of the bands, so these figures are only rough."]}, "run_times": {"this_property": ["r²SCAN single point with band energies, 2 runs (8 atoms, 294 k-points): 5 s (bands at 50 k-points) and 17 s (bands at 126 k-points) on 4 vCPUs.", "r²SCAN single point with band energies (8 atoms, 294 k-points, bands at 320 k-points): 6 s on 16 vCPUs (AMD EPYC).", "BoltzTraP2, band interpolation and Boltzmann transport, 2 runs (8 atoms, 4 bands): 3 s (50 irreducible k-points) and 3 s (126 irreducible k-points) on 4 vCPUs (Intel Xeon).", "Together these used 3.5 vCPU-minutes."]}}